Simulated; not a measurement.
{"formula": "YPd2Ga4", "space_group": "Pnma", "property": "Bader charges", "method": {"name": "r²SCAN, with Bader's analysis of the density", "program": "our DFT code", "known_error": "In our tests on over 100 crystals, our DFT code's and VASP's mean charges of an element differed by 0.01 e in the median, and by about 0.3 e at most, in perchlorates, where our DFT code's match a calculation with all the electrons."}, "notes": ["Sites are numbered by element in the order of the structure's list, and are given only where an element's atoms differ by 0.05 e or more.", "A Bader charge is not an oxidation state: in a salt it's usually smaller, and in an alloy it also counts how the atoms share the space.", "Our own script averages the atoms' charges, and gives any maximum of the density on a bond between two like atoms of a non-metal or metalloid to those atoms.", "Electrons between the atoms, as in an electride, count as an atom's unless the density has a maximum there."], "values": {"mean_charges_e": {"Y": 1.66, "Pd": -1.06, "Ga": 0.12}, "charges_of_unlike_sites_e": {"Ga1": 0.38, "Ga2": -0.02, "Ga3": 0.09, "Ga4": 0.02}, "mean_basin_volumes_Å3": {"Y": 15.4, "Pd": 20.5, "Ga": 16.1}}, "structure": {"cell": {"a": 17.18, "b": 4.321, "c": 6.522}, "sites": [["Y", "4c", 0.1406, 0.25, 0.0069], ["Pd", "4c", 0.2158, 0.25, 0.5209], ["Pd", "4c", 0.4654, 0.25, 0.7444], ["Ga", "4c", 0.07, 0.25, 0.4802], ["Ga", "4c", 0.31, 0.25, 0.2192], ["Ga", "4c", 0.3162, 0.25, 0.8147], ["Ga", "4c", 0.4624, 0.25, 0.3373]], "relaxed_in": "r²SCAN", "starting_structure": "a calculated one from the Alexandria database"}, "ground_state": {"method": "r²SCAN", "program": "our DFT code", "energy_above_hull_meV_per_atom": 11, "magnetic_order": "none"}, "run_times": {"this_property": ["Our DFT code, r²SCAN single point with Bader charges (28 atoms, 192 k-points): 69 s on 16 vCPUs (Intel Xeon)."]}}